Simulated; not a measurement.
{"formula": "TlSr2Cu2AmO7", "space_group": "Pmm2", "property": "relaxed structure and formation energy", "method": {"name": "r²SCAN", "program": "dft", "known_error": "On compounds of Pa to Cm in our tests, with or without rVV10, it missed over 50 measured formation enthalpies by 0.07 to 0.08 eV per atom and 147 volumes by 2.2% on average."}, "notes": ["DFT took every step of the relaxation. No distortion of lower symmetry was looked for, except any that an order of spins or orbitals brings, so the crystal may be unstable against one.", "The hull is built from a list of measured and predicted phases of these elements, in the same method. Most of those were relaxed by a learned potential and then loosely by DFT, which in a few left the potential's cell as it was.", "In our tests the cohesive energies of 22 transition metals missed by 0.4 eV per atom on average, and a compound carries its elements' errors in proportion.", "In our tests the cohesive energies of Th to Cm missed by up to 1 eV per atom.", "Without spin–orbit coupling, which lowers free atoms of Tl, Pb, Bi and Po, the cohesive energy is too high.", "The density takes Am's mass number as 243.", "A label such as O1 counts that element's sites, in the structure's order.", "Our list of phases has no other structure of this formula, so none was compared.", "Nearly all the compounds of Am from which the hull is built are copies of like elements' compounds, so a missing competing phase is likelier than usual.", "r²SCAN binds monovalent Cu in oxides too weakly against divalent Cu and the metal, by about 0.1 eV for each Cu atom in our test against measurement. So it makes Cu₂O unstable against CuO and Cu, though the real one is stable.", "A partly filled 5f shell has several states in r²SCAN, and a calculation can end in one that is up to 0.1 eV per atom above the lowest, with another gap and another ranking of the magnetic orders. In our tests against measurement, r²SCAN bound trivalent americium too weakly, by about 0.8 eV for each Am atom, and tetravalent by 0.4. So it can make americium divalent where it really isn't.", "The moments on americium are the spins alone, without the orbital moment. In trivalent americium, the usual kind, the orbital moment cancels the spin, so americium may really have no moment.", "Americium has no stable isotope, so this crystal is radioactive.", "Without a U, r²SCAN can turn an insulating oxide or halide with moments into a metal.", "r²SCAN can give a metal moments that are too large, or that the real one lacks, and can choose the wrong order."], "caution": "Some of these results are doubtful; see the notes after them.", "structure": {"cell": {"a": 3.826, "b": 12.044, "c": 3.84}, "sites": [["Tl", "1a", 0, 0, 0], ["Sr", "2h", 0.5, 0.2061, 0.4458], ["Cu", "2g", 0, 0.3605, 0.9432], ["Am", "1d", 0.5, 0.5, 0.4435], ["O", "1c", 0.5, 0, 0.3663], ["O", "2g", 0, 0.1727, 0.927], ["O", "2g", 0, 0.3744, 0.4431], ["O", "2h", 0.5, 0.3748, 0.9441]], "relaxed_in": "r²SCAN", "before_relaxation": {"source": "a guess, made by putting other elements into another crystal's structure, with its cell estimated from like compounds, by learned potentials and a fit to DFT's volumes", "space_group": "Pmm2", "cell": {"a": 3.807, "b": 12.161, "c": 3.817}, "sites": [["Tl", "1a", 0, 0, 0], ["Sr", "2h", 0.5, 0.2045, 0.4363], ["Cu", "2g", 0, 0.356, 0.9281], ["Am", "1d", 0.5, 0.5, 0.4271], ["O", "1c", 0.5, 0, 0.3869], ["O", "2g", 0, 0.1717, 0.9292], ["O", "2g", 0, 0.3731, 0.4281], ["O", "2h", 0.5, 0.3736, 0.9273]]}}, "values": {"formation_energy_eV_per_atom": -1.998, "energy_above_hull_meV_per_atom": 29, "cohesive_energy_eV_per_atom": 4.74, "band_gap_eV": 0.0, "states_at_fermi_level_per_eV_per_atom": 0.1, "unenhanced_sommerfeld_coefficient_mJ_per_K2_per_mol_of_atoms": 0.23, "density_g_per_cm3": 8.09, "volume_Å3_per_atom": 13.61, "magnetic_order": "antiferromagnetic", "kind_of_order_is_decided_in_this_method": true, "net_moment_μB_per_formula_unit": 0.0, "formation_energy_with_spin_orbit_eV_per_atom": -2.006, "band_gap_with_spin_orbit_eV": 0.0, "states_at_fermi_level_with_spin_orbit_per_eV_per_atom": null, "dimensions_of_bonding": 3, "is_polar": true, "nearest_neighbours_Å": {"Cu–O": 1.92, "Tl–O": 2.1, "Am–O": 2.44, "Sr–O": 2.5}, "neighbours": {"Tl": "4 O (2 at 2.10 and 2 at 2.37 Å, the nearest two 165° apart) [TlO₄, with angles of 95, 107 and 165°]", "Sr": "9 O at 2.50 to 2.80 Å", "Cu": "5 O (2 at 1.92, 2 at 1.93 and 1 at 2.26 Å) [CuO₅ square pyramid]", "Am": "8 O at 2.44 Å [AmO₈ cube]", "O1": "2 Tl at 2.37 Å and 2 Sr at 2.50 Å", "O2": "1 Tl at 2.10 Å, 1 Cu at 2.26 Å (Tl–O–Cu 171°) and 4 Sr (2 at 2.69 and 2 at 2.79 Å)", "O3 and O4": "2 Cu at 1.92 to 1.93 Å (170° apart), 2 Am at 2.44 Å and 2 Sr at 2.79 to 2.80 Å"}, "shortest_distances_of_other_pairs_Å": {"Cu–Am": 3.19, "Sr–Cu": 3.28, "Cu–Cu": 3.36, "Sr–Am": 3.54, "Tl–Sr": 3.57, "Tl–Tl": 3.83, "Sr–Sr": 3.83, "Am–Am": 3.83}, "lowest_mixture_of_other_formulas": [{"formula": "SrCuO2", "space_group": "Cmcm", "share_of_atoms": 0.564, "formation_energy_eV_per_atom": -1.941, "structure_is_from": "the Materials Project"}, {"formula": "AmO2", "space_group": "Fm-3m", "share_of_atoms": 0.231, "formation_energy_eV_per_atom": -3.092}, {"formula": "Tl4O3", "space_group": "P2_1/m", "share_of_atoms": 0.09, "formation_energy_eV_per_atom": -0.727, "structure_is_from": "the Materials Project"}, {"formula": "Tl2SrO4", "space_group": "Pnma", "share_of_atoms": 0.09, "formation_energy_eV_per_atom": -1.486, "structure_is_from": "the Materials Project"}, {"formula": "CuO", "space_group": "C2/c", "share_of_atoms": 0.026, "formation_energy_eV_per_atom": -0.771, "structure_is_from": "the Materials Project"}], "energy_above_that_mixture_meV_per_atom": 29}, "notes_on_the_results": {"notes": ["The values with spin–orbit coupling rest on a further run, with no atom moved and the spins started along c. All the others leave it out. With Pa to Cm we haven't tested the coupling's effect on the formation energy against measurement, and it can differ much between functionals and between programs. The states vary steeply with energy near the Fermi level, so their average can be far from the density at that level itself.", "The states at the Fermi level are averaged over about 0.1 eV. Its bands overlap so little that this average may be what gives it most of them, so they and the Sommerfeld coefficient are only rough.", "Through its 4 O, Tl shares edges with 4 Sr, and corners with 2 Tl (Tl–O–Tl 107°), 4 Sr and 2 Cu. Through its 9 O, Sr shares faces with 4 Sr, 4 Cu and 1 Am, edges with 2 Tl, and corners with 2 Tl, 5 Sr and 4 Am. Through its 5 O, Cu shares faces with 4 Sr, edges with 4 Am, and corners with 1 Tl and 4 Cu (Cu–O–Cu 170°). Through its 8 O, Am shares faces with 2 Sr, edges with 8 Cu and 4 Am, and corners with 8 Sr.", "The formation energy is relative to hcp Tl, fcc Sr (ferromagnetic in r²SCAN, unlike the real metal; the moments lower that metal by about 8 meV per Sr atom), fcc Cu, distorted double hcp Am (antiferromagnetic in r²SCAN, unlike the real metal) and O₂ molecules.", "The relaxed crystal is itself among the listed phases, one built by analogy with a form of TlSr₂NdCu₂O₇.", "Any gap is under 0.05 eV, as the valence and conduction bands touch or nearly do. r²SCAN puts the filled 5f levels of americium too high and the empty ones too low, which can close a gap.", "With spin–orbit coupling it has no gap, as the valence and conduction bands overlap by at least 0.10 eV. Without it there is none, as they touch."]}, "run_times": {"relaxation_and_ground_state": ["r²SCAN single point, 3 runs (13 atoms, spin-polarised): from 78 s (50 k-points) to 2.1 min (144 k-points, light settings) on 4 vCPUs (Intel Xeon), summing to 5.3 min.", "r²SCAN single point, 18 runs (spin-polarised): from 34 s (26 atoms, 72 k-points, light settings) to 3.4 min (26 atoms, 256 k-points) on 16 vCPUs (Intel Xeon), summing to 25 min.", "r²SCAN relaxation, 3 runs (spin-polarised): from 4.5 min (26 atoms, 64 k-points, 6 steps) to 4.9 min (13 atoms, 196 k-points, 9 steps) on 16 vCPUs (Intel Xeon), summing to 14 min.", "r²SCAN single point with band energies, 2 runs (26 atoms, 256 k-points, spin-polarised): 15 min (bands at 29 k-points) and 16 min (bands at 184 k-points) on 16 vCPUs (Intel Xeon).", "r²SCAN single point with density of states (26 atoms, 64 k-points, 512-point k-mesh for the density of states, spin-polarised): 6.0 min on 16 vCPUs (Intel Xeon).", "r²SCAN+SOC single point with density of states (26 atoms, 64 k-points, 512-point k-mesh for the density of states): 41 min on 16 vCPUs (Intel Xeon).", "r²SCAN+SOC single point with band energies (26 atoms, 64 k-points, bands at 11 k-points): 15 min on 16 vCPUs (Intel Xeon).", "Together these used 36 vCPU-hours."]}}